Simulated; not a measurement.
{"formula": "Sr2GeS4", "space_group": "P2_1/m", "property": "Seebeck coefficient against doping and temperature", "of": {"carriers": "electrons"}, "method": {"name": "Boltzmann equation at a constant relaxation time, on HSE06's bands with spin–orbit coupling, as our own script fitted them to its levels and r²SCAN's", "program": "The DFT code and BoltzTraP2 26.3.1"}, "notes": ["BoltzTraP2 interpolated the bands from 388 k-points that symmetry leaves distinct, and misses further points near the edges by about 1 meV.", "Each mass is that of one parabolic band with as many electrons and the same conductivity or Seebeck coefficient.", "The values without an axis are for grains of all orientations side by side. In so low a symmetry the axes are the conductivity's principal ones, which are found anew at each doping and temperature.", "While one sign of carrier conducts, the coefficient depends on how the relaxation time changes with energy, and not on its length. The second set of values has scattering in proportion to the density of states, which in doped crystals missed measurements by more, nearly always falling short, and sometimes had the wrong sign.", "The highest power factor is sought among the dopings of 10¹⁷ to 10²¹ per cm³ that give the coefficient the carriers' own sign, and leave the Fermi level within 0.5 eV of the gap.", "Doping only moves the Fermi level in the static crystal's bands, which is crude at 10²¹ per cm³. Phonon drag and polarons are left out, and whether the crystal can be so doped or so heated isn't calculated.", "The remaining notes are on the crystal's structure and ground state.", "The gap in r²SCAN+rVV10 is typically 20 to 30% too narrow, by our tests."], "caution": "Some of these results are doubtful; see the notes after them.", "values": {"net_doping_per_cm3": [1e+18, 1e+19, 1e+20, 1e+21], "seebeck_coefficient_microvolt_per_K": {"300 K": [-503, -311, -152, -46], "600 K": [-620, -423, -235, -89], "900 K": [-682, -485, -291, -124]}, "seebeck_coefficient_with_scattering_by_density_of_states_microvolt_per_K": {"300 K": [-408, -218, -78, -11], "600 K": [-531, -335, -159, -32], "900 K": [-599, -402, -213, -58]}, "seebeck_coefficient_by_axis_microvolt_per_K": {"best conducting": {"300 K": [-506, -314, -154, -46], "600 K": [-621, -424, -235, -89], "900 K": [-682, -484, -290, -121]}, "second": {"300 K": [-526, -334, -169, -43], "600 K": [-634, -436, -244, -86], "900 K": [-688, -490, -295, -122]}, "third": {"300 K": [-447, -253, -89, -69], "600 K": [-566, -370, -193, -115], "900 K": [-663, -466, -282, -156]}}, "conductivity_over_relaxation_time_1e18_per_ohm_m_s": {"300 K": [0.033, 0.32, 3.0, 23], "600 K": [0.028, 0.28, 2.7, 22], "900 K": [0.025, 0.25, 2.4, 20]}, "conductivity_over_relaxation_time_by_axis_1e18_per_ohm_m_s": {"best conducting": {"300 K": [0.05, 0.5, 4.7, 36], "600 K": [0.044, 0.44, 4.2, 34], "900 K": [0.039, 0.39, 3.8, 32]}, "second": {"300 K": [0.032, 0.32, 3.3, 29], "600 K": [0.032, 0.32, 3.2, 27], "900 K": [0.029, 0.29, 2.9, 25]}, "third": {"300 K": [0.016, 0.15, 0.95, 4.5], "600 K": [0.0085, 0.083, 0.68, 4.6], "900 K": [0.0062, 0.062, 0.57, 4.7]}}, "fermi_level_above_the_conduction_band_bottom_eV": {"300 K": [-0.08, -0.02, 0.06, 0.25], "600 K": [-0.23, -0.11, 0.02, 0.23], "900 K": [-0.41, -0.23, -0.04, 0.21]}, "conductivity_mass_in_electron_masses": {"300 K": [0.86, 0.87, 0.95, 1.2], "600 K": [1.0, 1.0, 1.0, 1.3], "900 K": [1.1, 1.1, 1.2, 1.4]}, "seebeck_mass_in_electron_masses": {"300 K": [1.1, 1.1, 1.3, 1.6], "600 K": [1.3, 1.3, 1.4, 1.6], "900 K": [1.4, 1.4, 1.5, 1.6]}, "highest_power_factor_over_relaxation_time_1e10_W_per_m_K2_s": {"300 K": 7.2, "600 K": 19, "900 K": 32}, "doping_at_that_power_factor_per_cm3": {"300 K": 2e+20, "600 K": 4e+20, "900 K": 7e+20}, "seebeck_coefficient_at_that_power_factor_microvolt_per_K": {"300 K": -126, "600 K": -138, "900 K": -145}, "gap_of_these_bands_eV": 3.41}, "structure": {"cell": {"a": 6.69, "b": 6.666, "c": 8.205, "beta": 108.2}, "sites": [["Sr", "2e", 0.2213, 0.25, 0.0534], ["Sr", "2e", 0.2671, 0.25, 0.5676], ["Ge", "2e", 0.7745, 0.25, 0.2002], ["S", "2e", 0.5814, 0.25, 0.375], ["S", "2e", 0.5991, 0.25, 0.9236], ["S", "4f", 0.0048, 0.0048, 0.7395]], "relaxed_in": "r²SCAN+rVV10", "starting_structure": "a calculated one from the Materials Project"}, "ground_state": {"method": "r²SCAN+rVV10", "program": "dft", "energy_above_hull_meV_per_atom": 0, "magnetic_order": "none"}, "notes_on_the_results": {"notes": ["The bands are r²SCAN's, corrected by a fit to HSE06's own levels at 38 k-points. Near the edges the fit misses a point that is left out of it by about 5 meV, on average.", "The bands have a gap of 3.41 eV, against a gap of 2.78 eV in r²SCAN with spin–orbit coupling.", "Within 0.3 eV of their bottom, the conduction bands have minima at the zone-boundary point k = (0.5, 0, 0) (one valley), at Γ (one valley, 0.07 eV higher) and at a point near k = (0.38, 0, 0) (2 valleys, 0.21 eV higher). Here k is in the reciprocal axes of the conventional cell. Valleys with a barrier of under 15 meV between them count as one."], "on_the_method": {"known_error": "In our only tests with gaps over 1 eV in r²SCAN, on three oxides and TiCoSb, whose gaps reach 2.2 eV, it fell short of all 14 measured coefficients, typically by a third."}}, "run_times": {"this_property": ["r²SCAN single point (14 atoms, 24 k-points): 16 s on 4 vCPUs (Intel Xeon).", "r²SCAN single point (14 atoms, 120 k-points): 7 s on 16 vCPUs (AMD EPYC).", "r²SCAN single point with band energies (14 atoms, 24 k-points, bands at 76 k-points): 11 s on 16 vCPUs (AMD EPYC).", "r²SCAN single point with band energies (14 atoms, 24 k-points, bands at 21 k-points): 22 s on 4 vCPUs (Intel Xeon).", "r²SCAN+SOC single point with band energies, 6 runs (14 atoms, 24 k-points): from 12 s (bands at 8 k-points) to 70 s (bands at 106 k-points) on 16 vCPUs (AMD EPYC), summing to 4.3 min.", "Gaussian-process model of a hybrid's correction to the bands, 3 runs: 3 to 4 s each on 4 vCPUs (AMD EPYC), summing to 10 s.", "HSE06+SOC single point with band energies, 2 runs (14 atoms, 18 k-points, light settings): 3.1 min (bands at 12 k-points) and 3.9 min (bands at 18 k-points) on 16 vCPUs (AMD EPYC).", "BoltzTraP2, band interpolation and Boltzmann transport (14 atoms, 12 bands, 388 irreducible k-points): 6 s on 4 vCPUs (AMD EPYC).", "BoltzTraP2, band interpolation and search for valleys (14 atoms, 12 bands, 388 irreducible k-points): 3 s on 4 vCPUs (AMD EPYC).", "Together these used 3.1 vCPU-hours."]}}